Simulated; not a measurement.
{"formula": "K2ThCl8", "space_group": "C2/m", "property": "band gap under pressure", "method": {"name": "r²SCAN+rVV10, from cells of slightly less and more volume with the shape and atoms relaxed, at 0 K", "program": "dft", "known_error": "In our tests of r²SCAN on nine mostly stiff crystals without moments, the gap's dE/d ln V was on average 1.0 eV from the measured one and its dE/dP 7 meV per GPa, though a soft crystal's error per GPa can be many times that."}, "notes": ["The slopes leave out spin–orbit coupling, which can change them.", "The remaining notes are on the crystal's structure and ground state.", "The gap of a halide in r²SCAN+rVV10 is typically 25 to 35% too narrow, by our tests."], "caution": "Some of these results are doubtful; see the notes after them.", "values": {"gap_slope_with_pressure_meV_per_GPa": -139, "gap_slope_with_log_volume_eV": 1.05, "least_direct_gap_slope_with_log_volume_eV": 1.05, "hydrostatic_bulk_modulus_GPa": 7.6}, "structure": {"cell": {"a": 11.21, "b": 9.184, "c": 7.962, "beta": 115.53}, "sites": [["K", "4i", 0.2668, 0, 0.62], ["Th", "2a", 0, 0, 0], ["Cl", "4i", 0.2346, 0, 0.9823], ["Cl", "4i", 0.4266, 0, 0.3661], ["Cl", "8j", 0.0915, 0.1979, 0.2759]], "relaxed_in": "r²SCAN+rVV10", "starting_structure": "a calculated one from the Alexandria database"}, "ground_state": {"method": "r²SCAN+rVV10", "program": "dft", "energy_above_hull_meV_per_atom": 68, "band_gap_eV": 3.25, "band_gap_with_spin_orbit_eV": 3.24, "magnetic_order": "none"}, "notes_on_the_results": {"notes": ["With 2% less and more volume (steps of 0.02 in ln V), and the shape and atoms relaxed, the pressure changes by +0.15 and −0.16 GPa, which is a bulk modulus of 7.6 GPa. Each 1% of volume changes a by 1.05%, b by 0.33% and c by −0.16%, and the angles too.", "The r²SCAN+rVV10 gap changes by −22 meV when squeezed and by +21 meV when stretched, so dE/d ln V is 1.05 eV and dE/dP is −139.3 meV per GPa.", "The gap stays direct, so the least direct gap has nearly the same slope.", "Its elastic constants didn't settle whether the structure is mechanically stable, and these results are for it with its symmetry kept."]}, "run_times": {"this_property": ["r²SCAN+rVV10 relaxation in a fixed cell, 9 runs (11 atoms, 100 k-points): from 8 s (1 step) to 37 s (3 steps) on 16 vCPUs (Intel Xeon), summing to 2.7 min.", "r²SCAN+rVV10 single point with band energies, 3 runs (11 atoms, bands at 34 k-points): from 7 s (32 k-points) to 9 s (3×3×3 k-mesh) on 16 vCPUs (Intel Xeon), summing to 24 s.", "Together these used 50 vCPU-minutes."]}}